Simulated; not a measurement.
{"formula": "TlSnF7", "space_group": "P2_1/c", "property": "band gap under pressure", "method": {"name": "r²SCAN, from cells of slightly less and more volume with the shape and atoms relaxed, at 0 K", "program": "dft", "known_error": "In our tests of r²SCAN on nine mostly stiff crystals without moments, the gap's dE/d ln V was on average 1.0 eV from the measured one and its dE/dP 7 meV per GPa, though a soft crystal's error per GPa can be many times that."}, "notes": ["The slopes leave out spin–orbit coupling, which can change them.", "The remaining notes are on the crystal's structure and ground state.", "The gap of a halide in r²SCAN is typically 25 to 35% too narrow, by our tests."], "caution": "Some of these results are doubtful; see the notes after them.", "values": {"gap_slope_with_pressure_meV_per_GPa": 128, "gap_slope_with_log_volume_eV": -6.05, "least_direct_gap_slope_with_log_volume_eV": null, "hydrostatic_bulk_modulus_GPa": 47.4}, "structure": {"cell": {"a": 8.75, "b": 5.446, "c": 11.926, "beta": 117.52}, "sites": [["Tl", "4e", 0.1855, 0.24, 0.2644], ["Sn", "4e", 0.271, 0.7391, 0.0428], ["F", "4e", 0.0183, 0.7441, 0.9505], ["F", "4e", 0.0394, 0.6051, 0.7297], ["F", "4e", 0.2646, 0.5463, 0.1819], ["F", "4e", 0.2642, 0.0755, 0.4574], ["F", "4e", 0.2827, 0.0315, 0.1436], ["F", "4e", 0.2922, 0.5618, 0.4137], ["F", "4e", 0.4764, 0.2071, 0.3666]], "relaxed_in": "r²SCAN", "starting_structure": "a calculated one from the Materials Project"}, "ground_state": {"method": "r²SCAN", "program": "dft", "energy_above_hull_meV_per_atom": 0, "band_gap_eV": 2.88, "band_gap_with_spin_orbit_eV": 2.9, "magnetic_order": "none"}, "notes_on_the_results": {"notes": ["With 2% less and more volume (steps of 0.02 in ln V), and the shape and atoms relaxed, the pressure changes by +0.92 and −0.97 GPa, which is a bulk modulus of 47.4 GPa. Each 1% of volume changes a by 0.32%, b by 0.60% and c by 0.06%, and the angles too.", "The r²SCAN gap changes by +113 meV when squeezed and by −129 meV when stretched, so dE/d ln V is −6.05 eV and dE/dP is 127.6 meV per GPa.", "The least direct gap changes by +108 meV when squeezed and by −130 meV when stretched. Those make no single slope. The squeezed side alone gives a dE/d ln V of −5.39 eV and the stretched side −6.51, and neither counts as a result."]}, "run_times": {"this_property": ["r²SCAN relaxation in a fixed cell, 7 runs (36 atoms, 80 k-points): from 20 s (3 steps) to 47 s (5 steps) on 16 vCPUs, summing to 3.9 min.", "r²SCAN single point with band energies, 3 runs (36 atoms, 24 k-points, bands at 36 k-points): 9 to 16 s each on 16 vCPUs (AMD EPYC), summing to 40 s.", "Together these used 73 vCPU-minutes."]}}